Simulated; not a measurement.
{"formula": "Y4Fe2Ga5", "space_group": "P2/m", "property": "altermagnetism and spin splitting", "method": {"name": "r²SCAN", "program": "dft", "known_error": "Its classing of a given order agreed with a second analysis for all 137 antiferromagnets in our tests, so it is as sure as the calculated order and structure."}, "notes": ["The remaining notes are on the crystal's structure and ground state.", "r²SCAN puts the magnetic metals Cr, Fe and Co too low in energy beside many of their compounds, so one that has been made can seem unstable, most of all where that element is among its competing phases.", "r²SCAN can give a metal moments that are too large, or that the real one lacks, and can choose the wrong order."], "caution": "The crystal's structure or ground state is in some doubt; see the notes after the results.", "values": {"is_altermagnet": false, "largest_spin_moment_within_a_sphere_μB": 2.45}, "structure": {"cell": {"a": 6.839, "b": 4.286, "c": 7.958, "beta": 87.96}, "sites": [["Y", "2m", 0.2396, 0, 0.6229], ["Y", "2m", 0.2833, 0, 0.1458], ["Fe", "2n", 0.4457, 0.5, 0.3758], ["Ga", "1b", 0, 0.5, 0], ["Ga", "2n", 0.092, 0.5, 0.3608], ["Ga", "2n", 0.3655, 0.5, 0.8844]], "relaxed_in": "r²SCAN", "starting_structure": "a guess, made by putting other elements into a known structure and scaling its cell"}, "ground_state": {"method": "r²SCAN", "program": "dft", "energy_above_hull_meV_per_atom": 237, "magnetic_order": "antiferromagnetic"}, "notes_on_the_results": {"notes": ["In the calculated order, spins are parallel out to 4.79 Å, and opposed in all of the Fe–Fe pairs at 6.00 Å and in all at 6.34 Å. The real crystal's pattern can be another.", "It isn't an altermagnet, since a translation takes one spin's atoms to the other's, which makes the two spins' bands the same at every k-point. None of the orders that were searched is one.", "The remaining notes are on the crystal's structure and ground state.", "The crystal's relaxation moved far from the starting structure."]}}